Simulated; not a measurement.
{"formula": "La2Ni4ZnSi3", "space_group": "P-4m2", "property": "plasma frequency and Fermi velocity", "method": {"name": "r²SCAN", "program": "The DFT code and BoltzTraP2 26.3.1", "known_error": "In our tests on 28 metals, its plasma frequencies missed the measured ones by 13% in the median and were mostly too high, most of all in the magnets Fe and FeSn, at 1.7 and 2.6 times the measured."}, "notes": ["BoltzTraP2 interpolated the bands from 780 irreducible k-points. The sums over the Fermi surface are at 300 K, without spin–orbit coupling. The plasma frequency is Drude's, unscreened. All electrons are taken to have one mean free path λ, which isn't calculated. Correlations that make electrons heavier are left out."], "values": {"plasma_frequency_eV": 3.89, "rms_fermi_velocity_1e5_m_per_s": 4.29, "resistivity_times_mean_free_path_1e-16_ohm_m2": 14.5, "lowest_plasma_frequency_eV": 2.85, "highest_plasma_frequency_eV": 4.32, "resistivity_times_mean_free_path_along_best_axis_1e-16_ohm_m2": 11.8, "resistivity_times_mean_free_path_along_worst_axis_1e-16_ohm_m2": 26.1}, "structure": {"cell": {"a": 4.121, "c": 9.591}, "sites": [["La", "2g", 0, 0.5, 0.2486], ["Ni", "1a", 0, 0, 0], ["Ni", "1b", 0.5, 0.5, 0], ["Ni", "2g", 0, 0.5, 0.6294], ["Zn", "1c", 0.5, 0.5, 0.5], ["Si", "1d", 0, 0, 0.5], ["Si", "2g", 0, 0.5, 0.8794]], "relaxed_in": "r²SCAN", "starting_structure": "a calculated one from the Alexandria database"}, "ground_state": {"method": "r²SCAN", "program": "dft", "energy_above_hull_meV_per_atom": 6, "magnetic_order": "none"}, "notes_on_the_results": {"notes": ["The plasma frequency is 4.32 eV in the ab plane and 2.85 along c, with a root mean square of 3.89. On their own k-mesh, these sums have 0.51 states per eV and atom at the Fermi level.", "The resistivity times λ is 11.8 × 10⁻¹⁶ Ω m² in the ab plane and 26.1 along c, with a harmonic mean of 14.5."]}, "run_times": {"this_property": ["r²SCAN single point with band energies (10 atoms, 256 k-points, bands at 56 k-points): 27 s on 4 vCPUs (AMD EPYC).", "r²SCAN single point with band energies, 6 runs (10 atoms, 256 k-points): from 12 s (bands at 126 k-points) to 46 s (bands at 780 k-points) on 16 vCPUs (AMD EPYC), summing to 2.7 min.", "BoltzTraP2, band interpolation and Boltzmann transport, 4 runs (10 atoms, 8 bands): from 5 s (56 irreducible k-points) to 10 s (780 irreducible k-points) on 4 vCPUs (AMD EPYC), summing to 25 s.", "Together these used 47 vCPU-minutes."]}}